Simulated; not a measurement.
{"formula": "Ba3AlF9", "space_group": "Pnma", "property": "elastic stiffness", "method": {"name": "r²SCAN, from the stresses under strains of about 1% with the atoms relaxed, at 0 K", "program": "dft", "known_error": "In our tests of r²SCAN on semiconductors and insulators without moments, the bulk modulus was typically 6% from the measured one (167 crystals), and the shear modulus 4%, mostly too high (57)."}, "notes": ["The constants are the independent ones, in Voigt's notation, with x along a and y in the plane of a and b.", "The first three moduli are a polycrystal's, as Hill's means of Reuss's and Voigt's bounds, and they give the sound speeds and the Debye temperature. The hydrostatic bulk modulus is a single crystal's, in the limit of zero pressure. The minimum conductivity is Cahill's estimate of what vibrations alone would carry in the same solid fully disordered, at high temperature, and isn't the crystal's.", "An elastically stable crystal can still have unstable vibrations.", "The remaining notes are on the crystal's structure and ground state.", "The gap of a halide in r²SCAN is typically 25 to 35% too narrow, by our tests."], "values": {"bulk_modulus_GPa": 54.8, "shear_modulus_GPa": 21.2, "young_modulus_GPa": 56.4, "poisson_ratio": 0.33, "elastically_stable": true, "elastic_constants_GPa": {"C11": 87.3, "C12": 40.2, "C13": 38.9, "C22": 81.1, "C23": 36.2, "C33": 95.4, "C44": 11.0, "C55": 28.5, "C66": 23.7}, "density_g_per_cm3": 4.89, "hydrostatic_bulk_modulus_GPa": 54.7, "bulk_modulus_bounds_GPa": [54.7, 54.9], "shear_modulus_bounds_GPa": [19.9, 22.5], "universal_anisotropy_index": 0.65, "bulk_over_shear_modulus": 2.58, "young_moduli_along_x_y_z_GPa": [61.8, 58.3, 72.7], "linear_compressibilities_along_x_y_z_per_TPa": [5.79, 7.03, 5.46], "longitudinal_sound_speed_km_per_s": 4.12, "transverse_sound_speed_km_per_s": 2.08, "mean_sound_speed_km_per_s": 2.34, "debye_temperature_K": 276, "minimum_lattice_thermal_conductivity_W_per_m_K": 0.73}, "structure": {"cell": {"a": 10.072, "b": 5.543, "c": 14.835}, "sites": [["Ba", "4c", 0.053, 0.25, 0.1015], ["Ba", "4c", 0.1699, 0.25, 0.5429], ["Ba", "4c", 0.2653, 0.25, 0.8202], ["Al", "4c", 0.4788, 0.25, 0.1682], ["F", "4c", 0.1381, 0.25, 0.275], ["F", "4c", 0.3281, 0.25, 0.1011], ["F", "4c", 0.3601, 0.25, 0.6523], ["F", "8d", 0.0458, 0.0179, 0.4071], ["F", "8d", 0.0812, 0.5192, 0.7413], ["F", "8d", 0.1491, 0.0032, 0.9567]], "relaxed_in": "r²SCAN", "starting_structure": "a measured one from the Crystallography Open Database"}, "ground_state": {"method": "r²SCAN", "program": "dft", "energy_above_hull_meV_per_atom": 8, "magnetic_order": "none"}, "run_times": {"this_property": ["r²SCAN relaxation in a fixed cell for the elastic constants, 7 runs (52 atoms, 30 k-points): from 29 s (3 steps) to 68 s (5 steps) on 16 vCPUs (AMD EPYC), summing to 5.8 min."]}}